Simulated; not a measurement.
{"formula": "Mg3Ag4", "space_group": "I4/mmm", "property": "orbital make-up of the electronic states", "method": {"name": "r²SCAN, with Löwdin's projections of the states", "program": "our DFT code", "known_error": "In our tests on 61 crystals, our DFT code and VASP agreed within 0.05 eV on a centre and 1 point on a share nine times in ten, but another choice of orbitals often changes a share by 10 to 60% of itself, and typically moves a centre by 0.1 eV, or by 0.3 for an early metal's d and 0.7 for a metal's p."}, "notes": ["Our DFT code projects the states on free atoms' orbitals, made orthogonal by Löwdin's method, and our own script averages over energy, so counts and shares are approximate.", "A shell's centre is the mean energy of the middle 80% of its filled states, over all its element's atoms, and its marks are the means around their 10% and 90% points. Its count includes its share of the bonds, so a formally empty shell has one too.", "Energies are from the Fermi level, and states are counted down to −12 eV. A shell may have gaps between its marks, so its centre is a mean and needn't be a level. Weight in a distant band can pull a mark far out, and the centre too.", "Densities of states are of both spins, and are converged to about 5%, except beside narrow peaks and in dips. Those at the Fermi level are averaged over about 0.1 eV, so beside a steep edge they take in its tail."], "caution": "Some of these results are doubtful; see the notes after them.", "values": {"filled_shells": {"Ag 4d": {"electrons_per_atom": 9.9, "centre_eV": -5.25, "lower_mark_eV": -6.1, "upper_mark_eV": -4.2}}, "states_at_the_fermi_level_per_eV_per_atom": 0.27, "mean_states_per_eV_per_atom_in_ranges_from_the_fermi_level": {"−1.5 to 0 eV": 0.3, "−0.3 to 0 eV": 0.29, "0 to 0.3 eV": 0.28, "0 to 1.5 eV": 0.24}, "shares_at_the_fermi_level_percent": {"Ag 4d": 6, "the rest": 94}, "states_at_the_fermi_level_per_eV_per_atom_of_its_element": {"Ag 4d": 0.027}}, "structure": {"cell": {"a": 3.315, "c": 22.775}, "sites": [["Mg", "2a", 0, 0, 0], ["Mg", "4e", 0, 0, 0.1445], ["Ag", "4e", 0, 0, 0.2857], ["Ag", "4e", 0, 0, 0.4276]], "relaxed_in": "r²SCAN", "starting_structure": "a calculated one from the Alexandria database"}, "ground_state": {"method": "r²SCAN", "program": "our DFT code", "energy_above_hull_meV_per_atom": 9, "magnetic_order": "none"}, "notes_on_the_results": {"notes": ["Within 1.5 eV of the Fermi level the density of states, per eV and atom and averaged over about 0.1 eV, is highest (0.32) at −0.85 eV. Within 1.5 eV of the Fermi level it is lowest (0.21) at +1.25 eV.", "The rest of the states lies in shells that aren't named, such as most elements' outer s, or in no orbital, as between the atoms. At the Fermi level it is so large that the named shells are a poor description. Most metals' empty p shells aren't projected on, so their neighbours' counts and shares take in part of that weight."]}, "run_times": {"this_property": ["Our DFT code, r²SCAN single point with density of states (7 atoms, 11×11×11 k-mesh, 20×20×20 k-mesh for the density of states): 21 s on 16 vCPUs (AMD EPYC)."]}}